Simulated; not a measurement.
{"formula": "Ba2AlSbS5", "space_group": "Pnma", "property": "band gap under pressure", "method": {"name": "r²SCAN+rVV10, from cells of slightly less and more volume with the shape and atoms relaxed, at 0 K", "program": "dft", "known_error": "In our tests of r²SCAN on nine mostly stiff crystals without moments, the gap's dE/d ln V was on average 1.0 eV from the measured one and its dE/dP 7 meV per GPa, though a soft crystal's error per GPa can be many times that."}, "notes": ["The slopes leave out spin–orbit coupling, which can change them.", "The remaining notes are on the crystal's structure and ground state.", "The gap in r²SCAN+rVV10 is typically 20 to 30% too narrow, by our tests."], "values": {"gap_slope_with_pressure_meV_per_GPa": -46.0, "gap_slope_with_log_volume_eV": 1.54, "least_direct_gap_slope_with_log_volume_eV": 1.15, "hydrostatic_bulk_modulus_GPa": 33.5}, "structure": {"cell": {"a": 12.155, "b": 8.886, "c": 8.959}, "sites": [["Ba", "8d", 0.1769, 0.0072, 0.12], ["Al", "4c", 0.4058, 0.25, 0.3255], ["Sb", "4c", 0.4772, 0.25, 0.975], ["S", "4c", 0.0063, 0.25, 0.9714], ["S", "4c", 0.228, 0.25, 0.3805], ["S", "4c", 0.2892, 0.25, 0.8805], ["S", "8d", 0.0545, 0.5525, 0.6744]], "relaxed_in": "r²SCAN+rVV10", "starting_structure": "a calculated one from the Open Quantum Materials Database"}, "ground_state": {"method": "r²SCAN+rVV10", "program": "dft", "energy_above_hull_meV_per_atom": 0, "band_gap_eV": 2.78, "band_gap_with_spin_orbit_eV": 2.75, "magnetic_order": "none"}, "notes_on_the_results": {"notes": ["With 2% less and more volume (steps of 0.02 in ln V), and the shape and atoms relaxed, the pressure changes by +0.70 and −0.64 GPa, which is a bulk modulus of 33.5 GPa. Each 1% of volume changes a by 0.34%, b by 0.21% and c by 0.46%.", "The r²SCAN+rVV10 gap changes by −32 meV when squeezed and by +30 meV when stretched, so dE/d ln V is 1.54 eV and dE/dP is −46.0 meV per GPa.", "The least direct gap changes by −25 meV when squeezed and by +21 meV when stretched, so its dE/d ln V is 1.15 eV and its dE/dP is −34.2 meV per GPa."]}, "run_times": {"this_property": ["r²SCAN+rVV10 relaxation in a fixed cell, 6 runs (36 atoms, 36 k-points): from 14 s (3 steps) to 54 s (5 steps) on 16 vCPUs, summing to 3.6 min.", "r²SCAN+rVV10 single point with band energies, 3 runs (36 atoms, 18 k-points, bands at 22 k-points): 23 to 33 s each on 16 vCPUs (Intel Xeon), summing to 82 s.", "Together these used 80 vCPU-minutes."]}}